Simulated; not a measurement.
{"formula": "YbPO4", "space_group": "I4_1/amd", "property": "Bader charges", "method": {"name": "r²SCAN, with Bader's analysis of the density", "program": "our DFT code", "known_error": "In our tests on over 100 crystals, our DFT code's and VASP's mean charges of an element differed by 0.01 e in the median, and by about 0.3 e at most, in perchlorates, where our DFT code's match a calculation with all the electrons."}, "notes": ["A Bader charge is not an oxidation state: in a salt it's usually smaller, and in an alloy it also counts how the atoms share the space.", "Our own script averages the atoms' charges, and gives any maximum of the density on a bond between two like atoms of a non-metal or metalloid to those atoms.", "The values leave out spin–orbit coupling.", "The remaining notes are on the crystal's structure and ground state.", "r²SCAN binds trivalent Yb too weakly, by about 0.6 eV for each Yb atom beyond its usual error, and divalent YbCl₂ by 0.4, in our tests against measurement. It also puts Yb's filled 4f levels too high, which narrows the gap of a compound of divalent Yb or closes it.", "Beside the open 4f shell of trivalent Ce, Eu or Yb, the gap in r²SCAN usually opens at the 4f levels, and was 4 to 8 times too narrow in our tests on five oxides.", "r²SCAN can choose the wrong magnetic order, or give one to a crystal that really has none."], "caution": "The crystal's structure or ground state is in some doubt; see the notes after the results.", "structure": {"origin_choice": 2, "cell": {"a": 6.826, "c": 5.966}, "sites": [["Yb", "4a", 0, 0.75, 0.125], ["P", "4b", 0, 0.25, 0.375], ["O", "16h", 0, 0.0741, 0.2134]], "relaxed_in": "r²SCAN", "starting_structure": "a measured one from the Crystallography Open Database"}, "values": {"mean_charges_e": {"Yb": 2.29, "P": 3.89, "O": -1.54}, "mean_basin_volumes_Å3": {"Yb": 11.5, "P": 2.7, "O": 13.8}}, "ground_state": {"method": "r²SCAN", "program": "our DFT code", "energy_above_hull_meV_per_atom": 0, "magnetic_order": "ferromagnetic", "kind_of_order_is_decided_in_this_method": false}, "notes_on_the_results": {"notes": ["The remaining notes are on the crystal's structure and ground state.", "The magnetic order is undecided, since the lowest states are too close to rank with confidence.", "The gap depends on the order: in r²SCAN and on the same k-points, another state, with opposed spins and no net moment, has a gap that is 0.07 eV wider."]}, "run_times": {"this_property": ["Our DFT code, r²SCAN single point with Bader charges, with its SCF unconverged (48 atoms, 4×4×4 k-mesh, spin-polarised): 11 min on 16 vCPUs (AMD EPYC).", "Our DFT code, r²SCAN single point with Bader charges (48 atoms, 4×4×4 k-mesh, spin-polarised): 12 min on 32 vCPUs (AMD EPYC).", "Together these used 9.6 vCPU-hours."]}}